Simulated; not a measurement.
{"formula": "Co3Ni3Pt", "space_group": "P6_3/m", "property": "relaxed structure and formation energy", "method": {"name": "r²SCAN", "program": "dft", "known_error": "On magnetic metals in our tests, it missed measured formation enthalpies by 0.08 eV per atom and volumes by 2% on average. Its competing phases and elements may have used any of our builds. Put on one zero, their energies agreed within 0.13 meV per atom in nine of ten, but about one magnetic run in fifty ended in another state."}, "notes": ["A learned potential took the relaxation's first steps, and DFT finished it. No distortion of lower symmetry was looked for, except any that an order of spins or orbitals brings, so the crystal may be unstable against one.", "The values with spin–orbit coupling rest on a further run, with no atom moved and the spins started along c. All the others leave it out.", "The hull is built from a list of measured and predicted phases of these elements, in the same method. Most of those were relaxed by a learned potential and then loosely by DFT, which in a few left the potential's cell as it was.", "In our tests the cohesive energies of 22 transition metals missed by 0.4 eV per atom on average, and a compound carries its elements' errors in proportion.", "The states at the Fermi level are averaged over about 0.1 eV.", "The formation energy is relative to ferromagnetic fcc Co (lower in r²SCAN than its usual form), ferromagnetic fcc Ni and fcc Pt.", "Our list of phases has no other structure of this formula, so none was compared.", "r²SCAN puts the magnetic metals Cr, Fe and Co too low in energy beside many of their compounds, so one that has been made can seem unstable, most of all where that element is among its competing phases. In our tests, the formation energies of CoSb, Co₂P, Zr₂Co, HfCo₂, FeGe, FeSi and Cr₃Si lay about 0.1 to 0.2 eV per atom above measured ones, but those of Pt's alloys with Cr or Fe (CrPt₃, FePt, FePt₃ and Fe₃Pt) lay about as far below.", "r²SCAN can give a metal moments that are too large, or that the real one lacks, and can choose the wrong order."], "structure": {"cell": {"a": 6.704, "c": 4.114}, "sites": [["Co", "6h", 0.4708, 0.0921, 0.25], ["Ni", "6h", 0.0397, 0.8113, 0.25], ["Pt", "2c", "1/3", "2/3", 0.25]], "relaxed_in": "r²SCAN", "before_relaxation": {"source": "a calculated one from the Alexandria database", "space_group": "P6_3/m", "cell": {"a": 6.763, "c": 4.145}, "sites": [["Co", "6h", 0.4715, 0.093, 0.25], ["Ni", "6h", 0.0394, 0.8088, 0.25], ["Pt", "2c", "1/3", "2/3", 0.25]]}}, "values": {"formation_energy_eV_per_atom": -0.03, "energy_above_hull_meV_per_atom": 44, "cohesive_energy_eV_per_atom": 4.86, "band_gap_eV": 0.0, "states_at_fermi_level_per_eV_per_atom": 0.89, "unenhanced_sommerfeld_coefficient_mJ_per_K2_per_mol_of_atoms": 2.09, "density_g_per_cm3": 11.36, "volume_Å3_per_atom": 11.44, "magnetic_order": "ferromagnetic", "kind_of_order_is_decided_in_this_method": true, "net_moment_μB_per_formula_unit": 8.42, "formation_energy_with_spin_orbit_eV_per_atom": -0.029, "band_gap_with_spin_orbit_eV": 0.0, "states_at_fermi_level_with_spin_orbit_per_eV_per_atom": 0.89, "dimensions_of_bonding": 3, "is_polar": false, "nearest_neighbours_Å": {"Ni–Ni": 2.45, "Co–Ni": 2.48, "Co–Pt": 2.52}, "neighbours": {"Co": "5 Ni at 2.48 to 2.57 Å, 3 Pt (1 at 2.52 and 2 at 2.54 Å) and 4 Co (2 at 2.53 and 2 at 2.58 Å) [anticuboctahedron]", "Ni": "6 Ni (2 at 2.45 and 4 at 2.50 Å), 5 Co at 2.48 to 2.57 Å and 1 Pt at 2.59 Å [anticuboctahedron]", "Pt": "9 Co (3 at 2.52 and 6 at 2.54 Å) and 3 Ni at 2.59 Å [anticuboctahedron]"}, "lowest_mixture_of_other_formulas": [{"formula": "Co2NiPt", "space_group": "Cmcm", "share_of_atoms": 0.571, "formation_energy_eV_per_atom": -0.117, "structure_is_from": "our own calculations"}, {"formula": "CoNi", "space_group": "Pmma", "share_of_atoms": 0.245, "formation_energy_eV_per_atom": -0.024, "structure_is_from": "our own calculations"}, {"formula": "CoNi8", "space_group": "I4/mmm", "share_of_atoms": 0.184, "formation_energy_eV_per_atom": -0.007, "structure_is_from": "Alexandria"}], "energy_above_that_mixture_meV_per_atom": 44}, "run_times": {"relaxation_and_ground_state": ["The learned potential PET-OMat, first guess at the structure, which DFT may not use (14 atoms): 9 s on 4 vCPUs (AMD EPYC).", "r²SCAN single point, 2 runs (14 atoms): 16 s (96 k-points, spin-polarised) and 24 s (360 k-points, light settings) on 4 vCPUs.", "r²SCAN single point, 12 runs (spin-polarised): from 9 s to 89 s (both of those: 14 atoms, 360 k-points, light settings) on 16 vCPUs (AMD EPYC), summing to 6.2 min.", "r²SCAN relaxation, 4 runs (spin-polarised): from 21 s (14 atoms, 324 k-points, 5 steps) to 80 s (14 atoms, 324 k-points, 7 steps) on 16 vCPUs (AMD EPYC), summing to 3.9 min.", "r²SCAN single point (14 atoms, 360 k-points, spin-polarised, light settings): 76 s on 16 vCPUs (AMD EPYC).", "r²SCAN single point (14 atoms, 360 k-points, spin-polarised, light settings): 6.9 min on 32 vCPUs (AMD EPYC).", "r²SCAN single point, with its SCF unconverged (14 atoms, 360 k-points, spin-polarised, light settings): 7.3 min on 16 vCPUs (AMD EPYC).", "r²SCAN single point with band energies (14 atoms, 768 k-points, bands at 174 k-points, spin-polarised): 44 s on 16 vCPUs (AMD EPYC).", "r²SCAN single point with density of states (14 atoms, 175 k-points, 1,400-point k-mesh for the density of states, spin-polarised): 16 s on 16 vCPUs (AMD EPYC).", "r²SCAN+SOC single point with density of states (14 atoms, 175 k-points, 1,400-point k-mesh for the density of states): 69 s on 16 vCPUs (AMD EPYC).", "Together these used 9.3 vCPU-hours."]}}